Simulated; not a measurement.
{"formula": "WMo2Te6", "space_group": "P3m1", "property": "phonon spectrum", "method": {"name": "harmonic phonons by finite displacements in r²SCAN+rVV10", "program": "Our DFT code for the forces and phonopy 4.13 for the interpolation, with our own scripts for the force constants and sums", "known_error": "In our tests of r²SCAN, 11 of 136 crystals with a measured structure had an imaginary mode, and in 7 crystals whose lowest mode was at 20i to 73i cm⁻¹, VASP's lay within 9 cm⁻¹ of it."}, "notes": ["The force constants are from frozen waves at 4 distinct wavevectors, on a superlattice that is at least 7 Å across.", "The LO–TO splitting is from Born charges and ε∞ found by perturbation theory in our DFT code with r²SCAN.", "The zone's boundary is listed only where a wave doubles the cell.", "The dispersion's lines are in the reciprocal axes of the conventional cell, and run from Γ up to the wave that doubles the primitive cell. A point with * is interpolated, which is least sure for the lowest branches, and can make a real mode imaginary. At ζ = 0 the longitudinal modes have their shift for that direction. On a superlattice under 10 Å across, a low mode with * can be off by half or more, as one was in our test of HfVGe.", "A negative frequency is an imaginary one.", "The values leave out spin–orbit coupling.", "The remaining notes are on the crystal's structure and ground state.", "Without spin–orbit coupling, a narrow gap in r²SCAN+rVV10 of a compound of Sb, Te, Hg or Tl can be too wide as well as too narrow.", "With spin–orbit coupling a gap in r²SCAN+rVV10 is usually too narrow, so it needn't be nearer the real one than the gap without."], "caution": "Some of these results are doubtful; see the notes after them.", "structure": {"cell": {"a": 3.54, "c": 22.029}, "sites": [["W", "1a", 0, 0, 0], ["Mo", "1a", 0, 0, 0.3557], ["Mo", "1b", "1/3", "2/3", 0.6777], ["Te", "1a", 0, 0, 0.5962], ["Te", "1a", 0, 0, 0.7592], ["Te", "1b", "1/3", "2/3", 0.0816], ["Te", "1b", "1/3", "2/3", 0.2743], ["Te", "1b", "1/3", "2/3", 0.4372], ["Te", "1b", "1/3", "2/3", 0.9183]], "relaxed_in": "r²SCAN+rVV10", "starting_structure": "a calculated one from the Alexandria database"}, "values": {"has_imaginary_modes": true, "most_imaginary_frequency_cm-1": -8, "most_imaginary_at": "A", "highest_frequency_cm-1": 293, "optical_frequencies_at_gamma_cm-1": [6, 6, 20, 20, 26, 31, 119, 119, 120, 120, 123, 123, 175, 177, 182, 200, 200, 238, 238, 238, 238, 246, 291, 293], "frequencies_at_zone_boundary_cm-1": {"A": [-8, -8, 11, 11, 15, 17, 20, 20, 33, 119, 119, 120, 120, 123, 123, 175, 177, 182, 200, 200, 238, 238, 238, 238, 247, 293, 293], "M": [72, 77, 80, 81, 99, 104, 105, 107, 109, 132, 134, 139, 150, 153, 158, 165, 166, 172, 196, 208, 213, 234, 235, 241, 241, 256, 257], "L": [72, 77, 80, 81, 100, 104, 105, 107, 109, 132, 134, 139, 150, 152, 158, 165, 166, 172, 196, 208, 213, 234, 235, 241, 241, 256, 257]}, "dispersion_cm-1": {"(ζ, 0, 0)": {"ζ = 0": [0, 0, 0, 6, 6, 20, 20, 26, 31, 119, 119, 120, 120, 123, 123, 175, 177, 182, 200, 201, 238, 238, 238, 245, 246, 291, 293], "ζ = 1/4*": [50, 54, 57, 62, 67, 68, 73, 88, 89, 126, 127, 131, 142, 144, 148, 162, 162, 166, 198, 211, 229, 237, 237, 247, 248, 273, 274], "ζ = 1/2": [72, 77, 80, 81, 99, 104, 105, 107, 109, 132, 134, 139, 150, 153, 158, 165, 166, 172, 196, 208, 213, 234, 235, 241, 241, 256, 257]}, "(ζ, ζ, 0)": {"ζ = 0": [0, 0, 0, 6, 6, 20, 20, 26, 31, 119, 119, 120, 120, 123, 123, 175, 177, 182, 200, 201, 238, 238, 238, 245, 246, 291, 293], "ζ = 1/3*": [79, 98, 98, 102, 103, 108, 110, 117, 119, 144, 144, 147, 148, 150, 151, 152, 155, 158, 195, 209, 211, 230, 230, 243, 243, 252, 253], "ζ = 1/2": [72, 77, 80, 81, 99, 104, 105, 107, 109, 132, 134, 139, 150, 153, 158, 165, 166, 172, 196, 208, 213, 234, 235, 241, 241, 256, 257]}, "(0, 0, ζ)": {"ζ = 0": [0, 0, 0, 6, 6, 20, 20, 26, 31, 119, 119, 120, 120, 123, 123, 175, 177, 182, 200, 200, 238, 238, 238, 238, 247, 293, 293], "ζ = 1/4*": [-6, -6, 8, 10, 10, 20, 20, 22, 32, 119, 119, 120, 120, 123, 123, 175, 177, 182, 200, 200, 238, 238, 238, 238, 247, 293, 293], "ζ = 1/2": [-8, -8, 11, 11, 15, 17, 20, 20, 33, 119, 119, 120, 120, 123, 123, 175, 177, 182, 200, 200, 238, 238, 238, 238, 247, 293, 293]}}, "density_of_states": {"bin_width_cm-1": 20, "percent_of_modes": [0, 2, 4, 9, 11, 7, 10, 16, 8, 4, 6, 9, 11, 3, 1], "percent_imaginary": "<0.1"}, "mean_frequency_cm-1": null, "zero_point_energy_meV_per_atom": null, "vibrational_entropy_J_per_K_mol_atoms": null, "isochoric_heat_capacity_J_per_K_mol_atoms": null}, "ground_state": {"method": "r²SCAN+rVV10", "program": "our DFT code", "energy_above_hull_meV_per_atom": 22, "magnetic_order": "none"}, "notes_on_the_results": {"notes": ["There are imaginary modes at 1 of the 4 wavevectors that were calculated. The lowest calculated mode is 8i cm⁻¹ at A. It has 67% of its kinetic energy on Te, 17% on W and 16% on Mo, and moves the atoms mostly perpendicular to c. So the crystal would probably distort at 0 K, unless zero-point motion prevents it. Heat can make such a structure stable, which harmonic phonons can't show.", "The optical frequencies at Γ are without the shift of the longitudinal modes, which takes none above the highest.", "The sums over the modes don't count as values, since they need every mode to be real. With every imaginary mode taken as a real one of the same size, the sums over the zone give a mean frequency of 154 cm⁻¹, a zero-point energy of 28.7 meV per atom, and at 298 K an entropy of 35.8 and a heat capacity of 23.6 J/(K·mol of atoms). The lowest gap in the spectrum runs from 182 to 194 cm⁻¹."]}, "run_times": {"this_property": ["Our DFT code, r²SCAN+rVV10 single point (9 atoms, 288 k-points): 29 s on 4 vCPUs (AMD EPYC).", "Our DFT code, r²SCAN+rVV10 single point, 63 runs: from 16 s (9 atoms, 288 k-points) to 50 s (18 atoms, 144 k-points) on 16 vCPUs (AMD EPYC), summing to 37 min.", "Our DFT code, r²SCAN DFPT permittivity and Born charges with their ground state (9 atoms, 144 k-points, further k-points of its own for the field's response): 34 s on 16 vCPUs (AMD EPYC).", "phonopy, phonon spectrum and thermal properties from given force constants (9 atoms): 2 s on 4 vCPUs (Intel Xeon).", "phonopy, phonon density of states from given force constants (9 atoms): 3 s on 4 vCPUs (Intel Xeon).", "phonopy, phonon dispersion from given force constants (9 atoms): 1 s on 4 vCPUs (Intel Xeon).", "Together these used 10 vCPU-hours."]}}